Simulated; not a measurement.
{"material": "TaPd₂ on InGaAs₂(110)", "family": "metallic compounds on III–V and II–VI semiconductors", "design": {"semiconductor": "InGaAs2", "face": "(110)", "contact": "TaPd2"}, "name": "TaPd₂ on InGaAs₂(110)", "semiconductor": "InGaAs2", "semiconductor_face": "(110)", "contact": "TaPd2", "contact_structure": "relaxed from COD 1523675", "contact_space_group": "Immm", "spin": "none, so any magnetic order is left out", "terminating_element": null, "segregated_element": null, "method": "Periodic cells of alternating semiconductor and contact, each with two interfaces and its own orientation of the contact, which takes the strain. The learned potential PET-MAD chose each cell's endings and arrangement. Our DFT code then relaxed all but the semiconductor's middle in r²SCAN (PAW, 480 eV). A barrier joins r²SCAN's Fermi level to the bulk's HSE06 band edges through the electrostatic potential in that middle, with spin–orbit coupling in the valence edge. It and the interface energy are means of the cell's two interfaces. The interface energy is against the bulk semiconductor and the strained contact, whose strain energy is the learned potential's, at the chemical potentials given, which are in the middle of any range that is left free, and against the pure element for any added atoms. That with no reservoir has each cell at the potentials that favour it least, of those that the two crystals allow with the difference between the two mixed elements held as given. A relaxation has settled once its forces are under 0.12 eV/Å and the next step promises under 0.03 eV, or once they are under 0.35 eV/Å and two steps have gained under 0.03 eV.", "check_against_measurements": {"summary": "This method failed its comparison with measurements on such contacts. Against 47 published barriers of cleanly laid contacts on III–V crystals, nearly all pure metals and two on an antimony-covered face, it was 0.30 eV off (root mean square), and 0.19 eV too low on average. The difference between two contacts on one crystal was 0.22 eV off, which is worse than the 0.17 eV of predicting none, though the difference between two semiconductors under one metal did beat that. These compounds, the ordered alloys and interface energies are unchecked. So these values are this method's, and aren't known to be a real contact's.", "properties": {}}, "notes": ["arsenic's chemical potential is against its layers as r²SCAN relaxed them, which lie much further apart than in grey arsenic", "every interface is clean and at 0 K; the search lets the outer 3 to 4 Å of each crystal mix, which for a reactive metal can take up most or all of the contact, as that may be only 11 Å thick", "the search is short and can miss the lowest arrangement, and the barriers have no image lowering or band bending", "the k-mesh is shifted to leave out the zone's centre, so states at a band's very edge aren't sampled; a negative barrier means that the Fermi level lies in the band, and its size is rough", "VASP supplied the band edges' small steps from the k-mesh to the true extrema, and the spin–orbit shift", "the two mixed elements' chemical potentials differ as the energies of formation of InAs and GaAs do, or as nearly as the contact allows", "InGaAs₂ is an ordered crystal, which stands for the alloy with equal parts"], "caution": "Some of these results are doubtful; see the notes after them.", "electron_barrier_eV": -0.09, "hole_barrier_eV": 0.61, "hse06_band_gap_eV": 0.52, "interface_energy_J_per_m2": 0.58, "interface_energy_with_no_reservoir_J_per_m2": 0.97, "values_are": "means over the cells", "cells_without_a_result": 0, "barrier_standard_error_eV": 0.07, "barrier_standard_error_is": "from the 0.14 eV by which such a contact's cells usually scatter", "chemical_potentials_against_the_elements_eV": {"In": -0.36, "Ga": -0.49, "As": -0.36, "Ta": -0.7, "Pd": -0.35}, "cells": [{"contact_face": "(101)", "contact_strains_percent": [2.1, -6.1], "area_angstrom2": 98.4, "formula": "As46Ga23In23Pd60Ta24", "electron_barrier_eV": -0.09, "hole_barrier_eV": 0.61, "interface_energy_J_per_m2": 0.37, "k_mesh": [4, 2, 1], "largest_force_eV_per_angstrom": 0.086, "relaxation_settled": true, "thickest_mixed_layer_angstrom": 0.0, "contact_atoms": 84, "contact_atoms_over_3.6_angstrom_from_the_semiconductors": 48, "structure_from_the_learned_potential": {"lattice_angstrom": [[4.154, 5.92, 0.0], [-12.462, 5.92, 0.0], [2.474, 1.113, 36.996]], "species": ["Pd", "Pd", "Pd", "Pd", "Pd", "Pd", "Ta", "Ta", "Ta", "Ta", "Ta", "Ta", "Pd", "Pd", "Pd", "Pd", "Pd", "Pd", "Pd", "Pd", "Pd", "Pd", "Pd", "Pd", "As", "As", "Ga", "Ga", "As", "Ga", "As", "As", "In", "As", "As", "In", "In", "In", "Ga", "Ga", "Ga", "Ga", "As", "As", "As", "As", "As", "In", "As", "In", "As", "In", "As", "In", "Ga", "As", "Ga", "As", "Ga", "As", "Ga", "As", "As", "In", "As", "In", "As", "In", "As", "In", "Ga", "As", "Ga", "As", "Ga", "As", "Ga", "As", "As", "In", "As", "In", "As", "In", "As", "In", "Ga", "As", "Ga", "As", "Ga", "As", "Ga", "As", "As", "As", "As", "As", "In", "In", "In", "In", "Ga", "Ga", "As", "Ga", "As", "Ga", "As", "As", "In", "In", "In", "As", "As", "As", "Pd", "Pd", "Pd", "Pd", "Pd", "Pd", "Pd", "Pd", "Pd", "Pd", "Pd", "Pd", "Ta", "Ta", "Ta", "Ta", "Ta", "Ta", "Pd", "Pd", "Pd", "Pd", "Pd", "Pd", "Pd", "Pd", "Pd", "Pd", "Pd", "Pd", "Ta", "Ta", "Ta", "Ta", "Ta", "Ta", "Pd", "Pd", "Pd", "Pd", "Pd", "Pd", "Pd", "Pd", "Pd", "Pd", "Pd", "Pd", "Ta", "Ta", "Ta", "Ta", "Ta", "Ta", "Pd", "Pd", "Pd", "Pd", "Pd", "Pd"], "cartesian_positions_angstrom": [[-7.873, 5.116, -15.204], [3.909, 6.12, -15.156], [-0.917, 7.114, -15.148], [-3.008, 4.131, -15.175], [-5.77, 8.107, -15.111], [1.853, 3.146, -15.046], [-0.425, 4.616, -14.193], [-5.297, 5.588, -14.194], [-2.504, 1.68, -14.168], [-3.182, 8.617, -14.154], [-8.036, 9.598, -14.114], [-10.165, 6.59, -14.116], [-7.575, 6.986, -13.278], [-2.657, 6.032, -13.282], [-5.355, 10.083, -13.216], [-4.672, 3.145, -13.229], [2.259, 5.107, -13.189], [0.104, 2.075, -13.181], [-4.901, 7.445, -12.336], [-0.013, 6.484, -12.272], [-2.054, 3.563, -12.232], [-6.865, 4.57, -12.191], [-9.73, 8.409, -12.098], [-7.554, 11.422, -12.019], [-6.998, 8.824, -11.752], [-2.202, 7.902, -11.739], [0.584, 4.032, -11.628], [-4.3, 5.067, -11.58], [-1.622, 1.109, -11.588], [-9.16, 5.997, -11.442], [-8.345, 10.729, -9.436], [-8.342, 4.722, -9.386], [-10.171, 8.814, -9.399], [-4.087, 4.451, -9.239], [0.062, 4.4, -9.252], [-2.009, 2.82, -9.371], [-2.141, 8.972, -9.278], [-6.329, 9.135, -9.114], [-8.306, 11.827, -7.263], [0.006, 5.918, -7.258], [-4.146, 5.921, -7.241], [-8.315, 5.952, -7.232], [-6.213, 7.276, -7.301], [-2.092, 7.271, -7.3], [-10.371, 7.283, -7.286], [-2.087, 1.324, -7.251], [-8.308, 4.557, -5.193], [-6.231, 8.88, -5.193], [-4.154, 4.557, -5.193], [-6.231, 2.96, -5.193], [-8.308, 10.478, -5.193], [-10.385, 8.88, -5.193], [0.0, 4.557, -5.193], [-2.077, 2.96, -5.193], [-8.308, 5.92, -3.116], [-6.231, 7.283, -3.116], [-4.154, 5.92, -3.116], [-2.077, 7.283, -3.116], [-12.462, 5.92, -3.116], [-10.385, 7.283, -3.116], [0.0, 5.92, -3.116], [-2.077, 1.363, -3.116], [-8.308, 4.557, -1.038], [-6.231, 8.88, -1.038], [-4.154, 4.557, -1.038], [-6.231, 2.96, -1.038], [-8.308, 10.478, -1.038], [-10.385, 8.88, -1.038], [0.0, 4.557, -1.038], [-2.077, 2.96, -1.038], [-8.308, 5.92, 1.038], [-6.231, 7.283, 1.038], [-4.154, 5.92, 1.038], [-2.077, 7.283, 1.038], [-12.462, 5.92, 1.038], [-10.385, 7.283, 1.038], [0.0, 5.92, 1.038], [-2.077, 1.363, 1.038], [-8.308, 4.557, 3.116], [-6.231, 8.88, 3.116], [-4.154, 4.557, 3.116], [-2.077, 8.88, 3.116], [-8.308, 10.478, 3.116], [-10.385, 8.88, 3.116], [0.0, 4.557, 3.116], [-2.077, 2.96, 3.116], [-8.308, 5.92, 5.193], [-6.231, 7.283, 5.193], [-4.154, 5.92, 5.193], [-2.077, 7.283, 5.193], [-12.462, 5.92, 5.193], [-10.385, 7.283, 5.193], [0.0, 5.92, 5.193], [-2.077, 1.363, 5.193], [-4.155, 4.561, 7.238], [0.022, 4.517, 7.264], [-8.3, 4.583, 7.293], [-8.366, 10.445, 7.286], [-2.07, 8.925, 7.214], [-6.239, 8.934, 7.207], [-10.416, 8.809, 7.312], [-2.079, 2.945, 7.324], [-8.338, 6.198, 9.154], [-4.149, 5.984, 9.228], [-2.023, 7.162, 9.145], [0.112, 5.823, 9.338], [-6.177, 7.386, 9.356], [-7.8, 11.209, 9.562], [-10.49, 7.302, 9.458], [-2.704, 1.918, 9.682], [-6.579, 9.246, 11.245], [-0.814, 1.255, 11.275], [-1.722, 8.264, 11.41], [1.012, 4.376, 11.512], [-3.725, 5.2, 11.664], [-8.464, 6.092, 11.744], [-10.679, 7.891, 11.979], [-8.862, 10.531, 12.047], [-3.21, 2.764, 12.172], [-5.909, 6.7, 12.28], [-1.109, 5.658, 12.295], [-3.952, 9.596, 12.375], [-10.313, 5.19, 13.195], [-0.494, 3.118, 13.221], [1.539, 6.116, 13.239], [-8.139, 8.078, 13.254], [-5.398, 4.159, 13.283], [-3.306, 7.063, 13.302], [2.083, 3.602, 14.134], [-0.019, 0.64, 14.134], [-5.579, 8.557, 14.18], [-2.758, 4.562, 14.185], [-0.679, 7.56, 14.181], [-7.608, 5.578, 14.236], [-2.257, 2.124, 15.117], [-7.823, 10.034, 15.109], [-2.959, 9.02, 15.171], [-0.198, 5.074, 15.134], [-9.891, 7.062, 15.153], [-5.044, 6.075, 15.201], [0.385, 2.528, 16.056], [-5.167, 10.426, 16.074], [-4.451, 3.52, 16.087], [2.46, 5.491, 16.051], [-7.24, 7.487, 16.094], [-2.378, 6.468, 16.08], [-6.712, 4.987, 17.094], [0.224, 6.942, 17.061], [-11.56, 5.969, 17.053], [-4.634, 7.947, 17.087], [-1.85, 3.99, 17.078], [-9.479, 8.928, 17.069], [-8.953, 6.439, 18.049], [-2.034, 8.405, 18.024], [-1.335, 1.499, 18.013], [-6.876, 9.411, 18.045], [-4.097, 5.458, 18.05], [0.75, 4.463, 18.025], [1.304, 1.92, 18.971], [-4.242, 9.817, 18.991], [-3.548, 2.902, 18.957], [3.387, 4.889, 18.976], [-6.309, 6.876, 18.995], [-1.451, 5.882, 18.981], [-5.803, 4.358, 19.925], [1.14, 6.348, 19.93], [-10.649, 5.355, 19.955], [-3.706, 7.345, 19.946], [-0.937, 3.371, 19.919], [-8.549, 8.333, 19.959], [-8.05, 5.833, 20.939], [-1.097, 7.823, 20.953], [-0.409, 0.887, 20.952], [-5.952, 8.815, 20.972], [-3.19, 4.83, 20.904], [1.679, 3.857, 20.933]]}, "structure_relaxed_in_r2scan": {"lattice_angstrom": [[4.154, 5.92, 0.0], [-12.462, 5.92, 0.0], [2.49, 1.107, 37.045]], "species": ["Pd", "Pd", "Pd", "Pd", "Pd", "Pd", "Ta", "Ta", "Ta", "Ta", "Ta", "Ta", "Pd", "Pd", "Pd", "Pd", "Pd", "Pd", "Pd", "Pd", "Pd", "Pd", "Pd", "Pd", "As", "As", "Ga", "Ga", "As", "Ga", "As", "As", "In", "As", "As", "In", "In", "In", "Ga", "Ga", "Ga", "Ga", "As", "As", "As", "As", "As", "In", "As", "In", "As", "In", "As", "In", "Ga", "As", "Ga", "As", "Ga", "As", "Ga", "As", "As", "In", "As", "In", "As", "In", "As", "In", "Ga", "As", "Ga", "As", "Ga", "As", "Ga", "As", "As", "In", "As", "In", "As", "In", "As", "In", "Ga", "As", "Ga", "As", "Ga", "As", "Ga", "As", "As", "As", "As", "As", "In", "In", "In", "In", "Ga", "Ga", "As", "Ga", "As", "Ga", "As", "As", "In", "In", "In", "As", "As", "As", "Pd", "Pd", "Pd", "Pd", "Pd", "Pd", "Pd", "Pd", "Pd", "Pd", "Pd", "Pd", "Ta", "Ta", "Ta", "Ta", "Ta", "Ta", "Pd", "Pd", "Pd", "Pd", "Pd", "Pd", "Pd", "Pd", "Pd", "Pd", "Pd", "Pd", "Ta", "Ta", "Ta", "Ta", "Ta", "Ta", "Pd", "Pd", "Pd", "Pd", "Pd", "Pd", "Pd", "Pd", "Pd", "Pd", "Pd", "Pd", "Ta", "Ta", "Ta", "Ta", "Ta", "Ta", "Pd", "Pd", "Pd", "Pd", "Pd", "Pd"], "cartesian_positions_angstrom": [[-7.868, 5.134, -15.215], [3.897, 6.143, -15.156], [-0.929, 7.11, -15.19], [-2.994, 4.145, -15.166], [-5.79, 8.105, -15.153], [1.833, 3.15, -15.048], [-0.424, 4.646, -14.198], [-5.288, 5.614, -14.214], [-2.51, 1.706, -14.182], [-3.201, 8.63, -14.217], [-8.05, 9.619, -14.144], [-10.138, 6.603, -14.126], [-7.562, 7.003, -13.29], [-2.664, 6.078, -13.284], [-5.363, 10.084, -13.264], [-4.682, 3.156, -13.269], [2.251, 5.113, -13.177], [0.102, 2.113, -13.184], [-4.886, 7.472, -12.343], [-0.033, 6.51, -12.279], [-2.056, 3.639, -12.257], [-6.858, 4.569, -12.265], [-9.728, 8.4, -12.131], [-7.497, 11.472, -12.058], [-6.989, 8.855, -11.776], [-2.204, 7.951, -11.753], [0.582, 4.062, -11.604], [-4.299, 5.067, -11.593], [-1.672, 1.186, -11.638], [-9.107, 5.963, -11.452], [-8.361, 10.742, -9.406], [-8.34, 4.722, -9.364], [-10.147, 8.76, -9.431], [-4.092, 4.43, -9.242], [0.085, 4.325, -9.188], [-2.017, 2.795, -9.353], [-2.155, 8.96, -9.27], [-6.34, 9.156, -9.119], [-8.306, 11.814, -7.252], [-0.001, 5.9, -7.266], [-4.155, 5.916, -7.252], [-8.324, 5.954, -7.226], [-6.221, 7.28, -7.303], [-2.093, 7.26, -7.287], [-10.379, 7.28, -7.27], [-2.094, 1.307, -7.227], [-8.308, 4.557, -5.193], [-6.231, 8.88, -5.193], [-4.154, 4.557, -5.193], [-6.231, 2.96, -5.193], [-8.308, 10.478, -5.193], [-10.385, 8.88, -5.193], [0.0, 4.557, -5.193], [-2.077, 2.96, -5.193], [-8.308, 5.92, -3.116], [-6.231, 7.283, -3.116], [-4.154, 5.92, -3.116], [-2.077, 7.283, -3.116], [-12.462, 5.92, -3.116], [-10.385, 7.283, -3.116], [0.0, 5.92, -3.116], [-2.077, 1.363, -3.116], [-8.308, 4.557, -1.038], [-6.231, 8.88, -1.038], [-4.154, 4.557, -1.038], [-6.231, 2.96, -1.038], [-8.308, 10.478, -1.038], [-10.385, 8.88, -1.038], [0.0, 4.557, -1.038], [-2.077, 2.96, -1.038], [-8.308, 5.92, 1.038], [-6.231, 7.283, 1.038], [-4.154, 5.92, 1.038], [-2.077, 7.283, 1.038], [-12.462, 5.92, 1.038], [-10.385, 7.283, 1.038], [0.0, 5.92, 1.038], [-2.077, 1.363, 1.038], [-8.308, 4.557, 3.116], [-6.231, 8.88, 3.116], [-4.154, 4.557, 3.116], [-2.077, 8.88, 3.116], [-8.308, 10.478, 3.116], [-10.385, 8.88, 3.116], [0.0, 4.557, 3.116], [-2.077, 2.96, 3.116], [-8.308, 5.92, 5.193], [-6.231, 7.283, 5.193], [-4.154, 5.92, 5.193], [-2.077, 7.283, 5.193], [-12.462, 5.92, 5.193], [-10.385, 7.283, 5.193], [0.0, 5.92, 5.193], [-2.077, 1.363, 5.193], [-4.147, 4.558, 7.227], [0.022, 4.513, 7.242], [-8.302, 4.608, 7.298], [-8.403, 10.472, 7.272], [-2.079, 8.937, 7.204], [-6.262, 8.973, 7.176], [-10.423, 8.788, 7.322], [-2.072, 2.929, 7.326], [-8.321, 6.248, 9.18], [-4.148, 5.99, 9.232], [-2.024, 7.155, 9.116], [0.122, 5.82, 9.329], [-6.158, 7.423, 9.288], [-7.837, 11.219, 9.587], [-10.497, 7.29, 9.451], [-2.725, 1.927, 9.66], [-6.576, 9.196, 11.267], [-0.85, 1.265, 11.296], [-1.75, 8.253, 11.408], [1.029, 4.361, 11.498], [-3.764, 5.194, 11.646], [-8.423, 6.073, 11.756], [-10.708, 7.854, 12.018], [-8.83, 10.532, 12.05], [-3.208, 2.754, 12.186], [-5.932, 6.655, 12.307], [-1.124, 5.637, 12.279], [-3.963, 9.567, 12.355], [-10.277, 5.191, 13.211], [-0.491, 3.126, 13.255], [1.539, 6.096, 13.252], [-8.15, 8.062, 13.275], [-5.386, 4.139, 13.302], [-3.32, 7.035, 13.291], [2.077, 3.586, 14.136], [-0.01, 0.642, 14.133], [-5.585, 8.541, 14.181], [-2.751, 4.554, 14.19], [-0.676, 7.537, 14.17], [-7.595, 5.556, 14.258], [-2.263, 2.108, 15.111], [-7.815, 10.045, 15.081], [-2.982, 9.008, 15.149], [-0.181, 5.076, 15.163], [-9.879, 7.048, 15.187], [-5.039, 6.091, 15.21], [0.388, 2.505, 16.068], [-5.189, 10.396, 16.078], [-4.46, 3.506, 16.075], [2.471, 5.48, 16.055], [-7.238, 7.494, 16.099], [-2.371, 6.464, 16.078], [-6.709, 4.98, 17.104], [0.225, 6.945, 17.071], [-11.554, 5.959, 17.078], [-4.622, 7.94, 17.092], [-1.845, 3.986, 17.088], [-9.47, 8.932, 17.075], [-8.953, 6.447, 18.065], [-2.038, 8.414, 18.043], [-1.341, 1.508, 18.03], [-6.883, 9.417, 18.069], [-4.091, 5.46, 18.068], [0.761, 4.47, 18.042], [1.301, 1.916, 18.985], [-4.249, 9.814, 19.004], [-3.551, 2.902, 18.964], [3.397, 4.891, 19.008], [-6.301, 6.88, 19.003], [-1.439, 5.876, 18.987], [-5.8, 4.376, 19.936], [1.147, 6.353, 19.958], [-10.632, 5.365, 19.986], [-3.699, 7.346, 19.957], [-0.931, 3.381, 19.947], [-8.552, 8.338, 19.977], [-8.043, 5.861, 20.96], [-1.093, 7.824, 20.974], [-0.39, 0.892, 20.996], [-5.96, 8.826, 21.0], [-3.171, 4.85, 20.937], [1.685, 3.874, 20.964]]}}, {"contact_face": "(001)", "contact_strains_percent": [2.3, -3.2], "area_angstrom2": 98.4, "formula": "As50Ga26In24Pd74Ta27", "electron_barrier_eV": 0.03, "hole_barrier_eV": 0.49, "interface_energy_J_per_m2": 0.55, "k_mesh": [4, 2, 1], "largest_force_eV_per_angstrom": 0.068, "relaxation_settled": true, "thickest_mixed_layer_angstrom": 1.8, "contact_atoms": 101, "contact_atoms_over_3.6_angstrom_from_the_semiconductors": 65, "structure_from_the_learned_potential": {"lattice_angstrom": [[8.308, 0.0, 0.0], [0.0, 11.84, 0.0], [-1.842, 2.052, 40.987]], "species": ["Ta", "Ta", "Ta", "Ta", "Ta", "Ta", "Ta", "Ta", "Ta", "Pd", "Pd", "Pd", "Pd", "Pd", "Pd", "Pd", "Pd", "Pd", "Ga", "Pd", "Pd", "Pd", "Pd", "Pd", "Pd", "Pd", "Pd", "As", "As", "Ga", "Ga", "Pd", "Pd", "Pd", "As", "As", "In", "As", "In", "In", "As", "In", "Ga", "Ga", "Ga", "Ga", "As", "As", "As", "As", "As", "In", "As", "In", "As", "In", "As", "In", "Ga", "As", "Ga", "As", "Ga", "As", "Ga", "As", "As", "In", "As", "In", "As", "In", "As", "In", "Ga", "As", "Ga", "As", "Ga", "As", "Ga", "As", "As", "In", "As", "In", "As", "In", "As", "In", "Ga", "As", "Ga", "As", "Ga", "As", "Ga", "As", "As", "As", "As", "As", "In", "In", "In", "In", "Ga", "Ga", "As", "Ga", "Ga", "As", "As", "As", "In", "As", "As", "As", "As", "In", "In", "In", "Ga", "Ga", "Ga", "As", "As", "As", "As", "Pd", "Pd", "Pd", "Pd", "Pd", "Pd", "Pd", "Pd", "Pd", "Pd", "Pd", "Pd", "Pd", "Pd", "Pd", "Pd", "Pd", "Pd", "Ta", "Ta", "Ta", "Ta", "Ta", "Ta", "Ta", "Ta", "Ta", "Pd", "Pd", "Pd", "Pd", "Pd", "Pd", "Pd", "Pd", "Pd", "Pd", "Pd", "Pd", "Pd", "Pd", "Pd", "Pd", "Pd", "Pd", "Ta", "Ta", "Ta", "Ta", "Ta", "Ta", "Ta", "Ta", "Ta", "Pd", "Pd", "Pd", "Pd", "Pd", "Pd", "Pd", "Pd", "Pd", "Pd", "Pd", "Pd", "Pd", "Pd", "Pd", "Pd", "Pd", "Pd"], "cartesian_positions_angstrom": [[5.083, 9.76, -15.306], [4.151, 0.545, -15.213], [6.012, 7.131, -15.194], [3.237, 3.209, -15.132], [6.942, 4.49, -15.115], [0.476, 11.084, -15.16], [7.869, 1.874, -15.145], [1.386, 8.434, -15.149], [2.326, 5.834, -15.102], [5.542, 2.515, -13.825], [1.893, 1.227, -13.836], [6.415, 11.717, -13.842], [-0.032, 6.466, -13.807], [7.366, 9.116, -13.855], [4.643, 5.162, -13.771], [2.796, 10.394, -13.809], [3.772, 7.817, -13.782], [0.961, 3.863, -13.731], [5.164, 9.822, -12.475], [0.387, 11.075, -12.445], [1.341, 8.465, -12.373], [7.879, 1.855, -12.354], [2.308, 5.886, -12.331], [4.119, 0.398, -12.288], [3.312, 3.198, -12.195], [6.133, 7.316, -12.218], [6.887, 4.492, -12.232], [5.634, 2.103, -11.411], [1.822, 1.196, -11.38], [4.57, 5.679, -11.283], [-0.012, 6.469, -11.252], [3.869, 8.29, -10.983], [6.378, 11.475, -10.9], [2.366, 10.685, -10.705], [-0.008, 10.579, -9.557], [4.476, 10.564, -9.525], [6.4, 8.453, -9.735], [8.338, 4.7, -9.385], [1.565, 8.289, -9.626], [2.081, 3.058, -9.402], [4.152, 4.631, -9.134], [6.284, 3.146, -9.036], [0.072, 11.768, -7.324], [4.177, 11.798, -7.3], [8.272, 5.92, -7.208], [4.145, 6.038, -7.152], [2.11, 1.366, -7.347], [6.241, 7.333, -7.322], [2.017, 7.296, -7.262], [6.295, 1.29, -7.246], [0.0, 10.478, -5.193], [6.231, 8.88, -5.193], [0.0, 4.557, -5.193], [6.231, 2.96, -5.193], [4.154, 10.478, -5.193], [2.077, 8.88, -5.193], [4.154, 4.557, -5.193], [2.077, 2.96, -5.193], [0.0, 0.0, -3.116], [6.231, 7.283, -3.116], [0.0, 5.92, -3.116], [6.231, 1.363, -3.116], [4.154, 0.0, -3.116], [2.077, 7.283, -3.116], [4.154, 5.92, -3.116], [2.077, 1.363, -3.116], [0.0, 10.478, -1.038], [6.231, 8.88, -1.038], [0.0, 4.557, -1.038], [6.231, 2.96, -1.038], [4.154, 10.478, -1.038], [2.077, 8.88, -1.038], [4.154, 4.557, -1.038], [2.077, 2.96, -1.038], [0.0, 0.0, 1.038], [6.231, 7.283, 1.038], [0.0, 5.92, 1.038], [6.231, 1.363, 1.038], [4.154, 0.0, 1.038], [2.077, 7.283, 1.038], [4.154, 5.92, 1.038], [2.077, 1.363, 1.038], [0.0, 10.478, 3.116], [6.231, 8.88, 3.116], [0.0, 4.557, 3.116], [6.231, 2.96, 3.116], [4.154, 10.478, 3.116], [2.077, 8.88, 3.116], [4.154, 4.557, 3.116], [2.077, 2.96, 3.116], [0.0, 0.0, 5.193], [6.231, 7.283, 5.193], [0.0, 5.92, 5.193], [6.231, 1.363, 5.193], [4.154, 0.0, 5.193], [2.077, 7.283, 5.193], [4.154, 5.92, 5.193], [2.077, 1.363, 5.193], [4.147, 4.511, 7.219], [0.022, 4.521, 7.248], [-0.004, 10.48, 7.28], [4.138, 10.508, 7.291], [6.213, 8.914, 7.22], [2.068, 8.89, 7.267], [2.08, 2.91, 7.313], [6.246, 2.933, 7.311], [4.051, 5.918, 9.225], [0.009, 5.895, 9.283], [6.196, 7.153, 9.191], [4.172, 11.915, 9.35], [0.051, 11.796, 9.385], [2.047, 7.319, 9.384], [6.297, 1.336, 9.436], [2.054, 1.37, 9.465], [6.346, 8.971, 10.958], [4.046, 4.381, 11.101], [4.274, 10.506, 11.378], [8.228, 4.647, 11.429], [0.068, 10.498, 11.523], [2.135, 8.916, 11.501], [6.222, 2.951, 11.514], [1.91, 2.884, 11.654], [3.731, 4.789, 13.468], [5.478, 11.175, 13.468], [7.462, 5.738, 13.52], [0.922, 0.785, 13.513], [4.632, 1.876, 13.55], [6.546, 8.331, 13.582], [2.739, 7.29, 13.586], [7.826, 10.5, 14.228], [6.951, 1.306, 14.41], [2.381, 2.652, 14.402], [5.989, 3.886, 14.476], [0.488, 7.846, 14.512], [1.426, 5.223, 14.535], [3.172, 11.781, 14.536], [5.134, 6.556, 14.559], [4.168, 9.177, 14.558], [0.039, 3.267, 15.972], [1.81, 9.837, 15.979], [5.553, 11.152, 16.003], [0.903, 0.636, 15.995], [7.399, 5.866, 16.05], [3.731, 4.575, 16.045], [4.646, 1.936, 16.036], [6.521, 8.546, 16.058], [2.778, 7.223, 16.074], [3.224, 11.802, 17.341], [4.16, 9.192, 17.362], [1.406, 5.22, 17.377], [6.031, 3.914, 17.378], [6.943, 1.299, 17.36], [2.313, 2.592, 17.374], [0.475, 7.855, 17.406], [5.106, 6.562, 17.423], [7.868, 10.514, 17.37], [0.021, 3.264, 18.778], [4.628, 1.946, 18.774], [0.938, 0.634, 18.767], [7.408, 5.894, 18.804], [3.714, 4.577, 18.792], [6.48, 8.535, 18.795], [2.79, 7.208, 18.805], [5.551, 11.162, 18.763], [1.86, 9.838, 18.773], [6.02, 3.923, 20.201], [2.325, 2.607, 20.193], [6.941, 1.294, 20.18], [5.099, 6.554, 20.22], [1.406, 5.238, 20.212], [4.17, 9.186, 20.197], [0.478, 7.869, 20.213], [3.244, 11.814, 20.178], [7.865, 10.503, 20.185], [3.708, 4.579, 21.607], [0.016, 3.266, 21.593], [4.632, 1.952, 21.586], [2.787, 7.206, 21.618], [7.403, 5.897, 21.618], [1.858, 9.834, 21.593], [6.476, 8.528, 21.609], [0.934, 0.631, 21.582], [5.556, 11.16, 21.576], [6.022, 3.936, 23.0], [2.324, 2.603, 22.988], [6.943, 1.301, 22.972], [5.096, 6.559, 23.02], [1.403, 5.237, 23.014], [4.169, 9.188, 22.994], [0.479, 7.863, 23.011], [3.245, 11.815, 22.96], [7.864, 10.496, 22.978], [3.709, 4.584, 24.426], [0.015, 3.272, 24.411], [4.65, 1.964, 24.389], [2.787, 7.211, 24.442], [7.407, 5.904, 24.449], [1.844, 9.831, 24.409], [6.484, 8.524, 24.424], [0.916, 0.626, 24.391], [5.577, 11.163, 24.376]]}, "structure_relaxed_in_r2scan": {"lattice_angstrom": [[8.308, 0.0, 0.0], [0.0, 11.84, 0.0], [-1.831, 2.068, 40.987]], "species": ["Ta", "Ta", "Ta", "Ta", "Ta", "Ta", "Ta", "Ta", "Ta", "Pd", "Pd", "Pd", "Pd", "Pd", "Pd", "Pd", "Pd", "Pd", "Ga", "Pd", "Pd", "Pd", "Pd", "Pd", "Pd", "Pd", "Pd", "As", "As", "Ga", "Ga", "Pd", "Pd", "Pd", "As", "As", "In", "As", "In", "In", "As", "In", "Ga", "Ga", "Ga", "Ga", "As", "As", "As", "As", "As", "In", "As", "In", "As", "In", "As", "In", "Ga", "As", "Ga", "As", "Ga", "As", "Ga", "As", "As", "In", "As", "In", "As", "In", "As", "In", "Ga", "As", "Ga", "As", "Ga", "As", "Ga", "As", "As", "In", "As", "In", "As", "In", "As", "In", "Ga", "As", "Ga", "As", "Ga", "As", "Ga", "As", "As", "As", "As", "As", "In", "In", "In", "In", "Ga", "Ga", "As", "Ga", "Ga", "As", "As", "As", "In", "As", "As", "As", "As", "In", "In", "In", "Ga", "Ga", "Ga", "As", "As", "As", "As", "Pd", "Pd", "Pd", "Pd", "Pd", "Pd", "Pd", "Pd", "Pd", "Pd", "Pd", "Pd", "Pd", "Pd", "Pd", "Pd", "Pd", "Pd", "Ta", "Ta", "Ta", "Ta", "Ta", "Ta", "Ta", "Ta", "Ta", "Pd", "Pd", "Pd", "Pd", "Pd", "Pd", "Pd", "Pd", "Pd", "Pd", "Pd", "Pd", "Pd", "Pd", "Pd", "Pd", "Pd", "Pd", "Ta", "Ta", "Ta", "Ta", "Ta", "Ta", "Ta", "Ta", "Ta", "Pd", "Pd", "Pd", "Pd", "Pd", "Pd", "Pd", "Pd", "Pd", "Pd", "Pd", "Pd", "Pd", "Pd", "Pd", "Pd", "Pd", "Pd"], "cartesian_positions_angstrom": [[5.072, 9.747, -15.297], [4.145, 0.525, -15.225], [6.013, 7.123, -15.211], [3.233, 3.197, -15.152], [6.928, 4.47, -15.127], [0.474, 11.064, -15.162], [7.87, 1.855, -15.174], [1.373, 8.428, -15.149], [2.319, 5.815, -15.109], [5.545, 2.489, -13.84], [1.9, 1.214, -13.829], [6.393, 11.695, -13.838], [-0.058, 6.443, -13.806], [7.341, 9.087, -13.846], [4.633, 5.173, -13.789], [2.806, 10.393, -13.812], [3.778, 7.814, -13.769], [0.961, 3.855, -13.746], [5.151, 9.817, -12.48], [0.396, 11.046, -12.484], [1.339, 8.423, -12.394], [7.89, 1.822, -12.393], [2.273, 5.848, -12.337], [4.13, 0.398, -12.27], [3.326, 3.22, -12.237], [6.107, 7.295, -12.201], [6.871, 4.466, -12.276], [5.681, 2.129, -11.445], [1.844, 1.228, -11.395], [4.516, 5.669, -11.302], [-0.023, 6.44, -11.261], [3.841, 8.282, -10.975], [6.374, 11.476, -10.884], [2.364, 10.719, -10.715], [0.012, 10.619, -9.533], [4.479, 10.546, -9.503], [6.394, 8.477, -9.748], [8.335, 4.705, -9.365], [1.501, 8.334, -9.639], [2.057, 3.051, -9.409], [4.15, 4.607, -9.133], [6.287, 3.134, -9.054], [0.083, 11.783, -7.319], [4.186, 11.803, -7.313], [8.286, 5.93, -7.208], [4.144, 6.037, -7.17], [2.12, 1.374, -7.336], [6.246, 7.339, -7.316], [2.026, 7.315, -7.27], [6.297, 1.299, -7.236], [0.0, 10.478, -5.193], [6.231, 8.88, -5.193], [0.0, 4.557, -5.193], [6.231, 2.96, -5.193], [4.154, 10.478, -5.193], [2.077, 8.88, -5.193], [4.154, 4.557, -5.193], [2.077, 2.96, -5.193], [0.0, 0.0, -3.116], [6.231, 7.283, -3.116], [0.0, 5.92, -3.116], [6.231, 1.363, -3.116], [4.154, 0.0, -3.116], [2.077, 7.283, -3.116], [4.154, 5.92, -3.116], [2.077, 1.363, -3.116], [0.0, 10.478, -1.038], [6.231, 8.88, -1.038], [0.0, 4.557, -1.038], [6.231, 2.96, -1.038], [4.154, 10.478, -1.038], [2.077, 8.88, -1.038], [4.154, 4.557, -1.038], [2.077, 2.96, -1.038], [0.0, 0.0, 1.038], [6.231, 7.283, 1.038], [0.0, 5.92, 1.038], [6.231, 1.363, 1.038], [4.154, 0.0, 1.038], [2.077, 7.283, 1.038], [4.154, 5.92, 1.038], [2.077, 1.363, 1.038], [0.0, 10.478, 3.116], [6.231, 8.88, 3.116], [0.0, 4.557, 3.116], [6.231, 2.96, 3.116], [4.154, 10.478, 3.116], [2.077, 8.88, 3.116], [4.154, 4.557, 3.116], [2.077, 2.96, 3.116], [0.0, 0.0, 5.193], [6.231, 7.283, 5.193], [0.0, 5.92, 5.193], [6.231, 1.363, 5.193], [4.154, 0.0, 5.193], [2.077, 7.283, 5.193], [4.154, 5.92, 5.193], [2.077, 1.363, 5.193], [4.138, 4.518, 7.217], [0.015, 4.523, 7.24], [-0.006, 10.476, 7.253], [4.129, 10.51, 7.28], [6.207, 8.912, 7.234], [2.065, 8.884, 7.282], [2.075, 2.915, 7.315], [6.237, 2.937, 7.312], [4.027, 5.921, 9.236], [-0.004, 5.896, 9.283], [6.18, 7.148, 9.194], [4.169, 11.907, 9.348], [0.062, 11.783, 9.354], [2.024, 7.332, 9.402], [6.297, 1.332, 9.406], [2.053, 1.382, 9.454], [6.321, 8.961, 10.971], [4.019, 4.367, 11.101], [4.254, 10.492, 11.36], [8.205, 4.651, 11.429], [0.032, 10.516, 11.478], [2.099, 8.935, 11.546], [6.206, 2.947, 11.485], [1.876, 2.867, 11.681], [3.729, 4.809, 13.474], [5.433, 11.189, 13.482], [7.487, 5.785, 13.534], [0.962, 0.743, 13.564], [4.683, 1.874, 13.557], [6.583, 8.301, 13.577], [2.761, 7.257, 13.576], [7.809, 10.517, 14.261], [6.976, 1.319, 14.44], [2.393, 2.662, 14.419], [6.018, 3.9, 14.46], [0.534, 7.871, 14.52], [1.412, 5.202, 14.554], [3.175, 11.77, 14.604], [5.137, 6.554, 14.608], [4.155, 9.194, 14.579], [0.062, 3.271, 15.992], [1.817, 9.844, 16.009], [5.561, 11.149, 16.015], [0.906, 0.644, 16.015], [7.4, 5.847, 16.053], [3.723, 4.588, 16.029], [4.656, 1.95, 16.033], [6.549, 8.54, 16.04], [2.775, 7.239, 16.058], [3.244, 11.801, 17.373], [4.162, 9.188, 17.364], [1.417, 5.227, 17.381], [6.033, 3.916, 17.358], [6.94, 1.291, 17.388], [2.322, 2.61, 17.403], [0.485, 7.868, 17.418], [5.108, 6.56, 17.446], [7.877, 10.512, 17.395], [0.014, 3.261, 18.776], [4.632, 1.946, 18.769], [0.949, 0.638, 18.769], [7.417, 5.898, 18.8], [3.719, 4.578, 18.787], [6.478, 8.528, 18.784], [2.79, 7.208, 18.798], [5.558, 11.158, 18.769], [1.864, 9.839, 18.789], [6.022, 3.921, 20.194], [2.329, 2.608, 20.197], [6.94, 1.292, 20.183], [5.1, 6.551, 20.223], [1.408, 5.232, 20.21], [4.174, 9.185, 20.201], [0.48, 7.87, 20.212], [3.25, 11.813, 20.192], [7.866, 10.506, 20.187], [3.712, 4.58, 21.605], [0.02, 3.266, 21.588], [4.639, 1.951, 21.584], [2.789, 7.21, 21.619], [7.409, 5.897, 21.618], [1.863, 9.838, 21.596], [6.48, 8.526, 21.609], [0.936, 0.632, 21.582], [5.56, 11.156, 21.577], [6.026, 3.934, 22.993], [2.326, 2.599, 22.986], [6.944, 1.299, 22.969], [5.097, 6.556, 23.02], [1.404, 5.239, 23.011], [4.172, 9.182, 22.996], [0.481, 7.862, 23.008], [3.249, 11.812, 22.976], [7.866, 10.492, 22.976], [3.71, 4.572, 24.422], [0.022, 3.264, 24.412], [4.652, 1.959, 24.389], [2.79, 7.217, 24.438], [7.408, 5.902, 24.441], [1.847, 9.834, 24.419], [6.488, 8.528, 24.425], [0.921, 0.622, 24.39], [5.573, 11.164, 24.377]]}}, {"contact_face": "(010)", "contact_strains_percent": [2.7, -1.6], "area_angstrom2": 49.2, "formula": "As24Ga12In13Pd27Ta10", "electron_barrier_eV": -0.07, "hole_barrier_eV": 0.59, "interface_energy_J_per_m2": 0.64, "rough_electron_barriers_at_the_semiconductors_upper_and_lower_faces_from_the_field_in_its_middle_eV": [0.03, -0.17], "k_mesh": [4, 4, 1], "largest_force_eV_per_angstrom": 0.109, "relaxation_settled": true, "thickest_mixed_layer_angstrom": 0.6, "contact_atoms": 37, "contact_atoms_over_3.6_angstrom_from_the_semiconductors": 18, "structure_from_the_learned_potential": {"lattice_angstrom": [[0.0, 5.92, 0.0], [-8.308, 0.0, 0.0], [-0.107, 2.729, 36.655]], "species": ["Pd", "Pd", "Pd", "Pd", "Ta", "Ta", "As", "Pd", "Pd", "Pd", "Pd", "In", "As", "As", "Ga", "Ga", "As", "As", "In", "In", "Ga", "Ga", "As", "As", "As", "In", "As", "In", "Ga", "As", "Ga", "As", "As", "In", "As", "In", "Ga", "As", "Ga", "As", "As", "In", "As", "In", "Ga", "As", "Ga", "As", "As", "As", "In", "In", "Ga", "Ga", "As", "As", "In", "Pd", "Pd", "In", "Pd", "As", "Pd", "Pd", "Ta", "Ta", "Pd", "Pd", "Ta", "Ta", "Pd", "Pd", "Pd", "Pd", "Ta", "Ta", "Pd", "Pd", "Pd", "Pd", "Ta", "Ta", "Pd", "Pd", "Pd", "Pd"], "cartesian_positions_angstrom": [[-6.955, 4.284, -15.5], [-1.456, 4.286, -15.494], [-1.447, 1.324, -15.476], [-6.969, 1.326, -15.48], [-4.21, 4.302, -15.459], [-4.213, 1.368, -15.402], [-0.044, 5.709, -13.995], [-5.581, 5.75, -13.56], [-2.828, 5.747, -13.557], [-2.831, 2.819, -13.525], [-5.613, 2.827, -13.516], [-0.062, 2.822, -13.517], [-2.093, 1.466, -11.531], [-6.18, 1.467, -11.505], [-4.166, 5.819, -11.409], [-8.289, 6.11, -11.267], [-0.002, 4.538, -9.368], [-4.145, 4.559, -9.314], [-2.095, 2.96, -9.352], [-6.209, 2.975, -9.338], [-8.307, 5.906, -7.267], [-4.151, 5.936, -7.246], [-2.066, 1.362, -7.281], [-6.237, 1.36, -7.279], [-4.154, 4.557, -5.193], [-6.231, 2.96, -5.193], [-8.308, 4.557, -5.193], [-2.077, 2.96, -5.193], [-4.154, 0.0, -3.116], [-6.231, 1.363, -3.116], [-8.308, 0.0, -3.116], [-2.077, 1.363, -3.116], [-4.154, 4.557, -1.038], [-6.231, 2.96, -1.038], [-8.308, 4.557, -1.038], [-2.077, 2.96, -1.038], [-4.154, 0.0, 1.038], [-6.231, 1.363, 1.038], [-8.308, 0.0, 1.038], [-2.077, 1.363, 1.038], [-4.154, 4.557, 3.116], [-6.231, 2.96, 3.116], [-8.308, 4.557, 3.116], [-2.077, 2.96, 3.116], [-4.154, 0.0, 5.193], [-6.231, 1.363, 5.193], [-8.308, 0.0, 5.193], [-2.077, 1.363, 5.193], [-4.176, 4.552, 7.256], [-0.003, 4.546, 7.268], [-2.119, 2.97, 7.268], [-6.219, 2.946, 7.281], [-8.17, 6.07, 9.173], [-4.208, 5.846, 9.335], [-2.104, 1.323, 9.342], [-6.128, 1.496, 9.489], [-2.953, 2.792, 11.358], [-2.955, 5.58, 11.578], [-5.66, 5.584, 11.625], [-0.168, 5.425, 11.713], [-5.69, 2.608, 11.71], [0.022, 2.554, 12.17], [-1.602, 1.133, 13.557], [-1.589, 4.041, 13.585], [-4.349, 1.147, 13.597], [-4.334, 4.133, 13.604], [-7.052, 4.084, 13.668], [-7.066, 1.056, 13.663], [-0.185, 2.586, 15.53], [-0.177, 5.548, 15.505], [-5.684, 2.586, 15.525], [-5.671, 5.56, 15.522], [-2.95, 2.59, 15.5], [-2.933, 5.57, 15.485], [-4.308, 1.109, 17.414], [-4.308, 4.067, 17.397], [-1.547, 1.107, 17.412], [-1.544, 4.078, 17.398], [-7.094, 1.103, 17.409], [-7.098, 4.077, 17.395], [-0.163, 5.544, 19.278], [-0.163, 2.585, 19.262], [-5.682, 5.534, 19.314], [-5.679, 2.605, 19.293], [-2.946, 5.535, 19.321], [-2.954, 2.605, 19.305]]}, "structure_relaxed_in_r2scan": {"lattice_angstrom": [[0.0, 5.92, 0.0], [-8.308, 0.0, 0.0], [-0.122, 2.735, 36.642]], "species": ["Pd", "Pd", "Pd", "Pd", "Ta", "Ta", "As", "Pd", "Pd", "Pd", "Pd", "In", "As", "As", "Ga", "Ga", "As", "As", "In", "In", "Ga", "Ga", "As", "As", "As", "In", "As", "In", "Ga", "As", "Ga", "As", "As", "In", "As", "In", "Ga", "As", "Ga", "As", "As", "In", "As", "In", "Ga", "As", "Ga", "As", "As", "As", "In", "In", "Ga", "Ga", "As", "As", "In", "Pd", "Pd", "In", "Pd", "As", "Pd", "Pd", "Ta", "Ta", "Pd", "Pd", "Ta", "Ta", "Pd", "Pd", "Pd", "Pd", "Ta", "Ta", "Pd", "Pd", "Pd", "Pd", "Ta", "Ta", "Pd", "Pd", "Pd", "Pd"], "cartesian_positions_angstrom": [[-6.926, 4.274, -15.516], [-1.457, 4.281, -15.501], [-1.44, 1.325, -15.462], [-6.95, 1.32, -15.474], [-4.189, 4.298, -15.436], [-4.201, 1.367, -15.348], [-0.03, 5.686, -13.984], [-5.553, 5.72, -13.532], [-2.832, 5.732, -13.53], [-2.794, 2.823, -13.522], [-5.597, 2.814, -13.524], [-0.038, 2.834, -13.529], [-2.151, 1.481, -11.52], [-6.184, 1.484, -11.509], [-4.176, 5.831, -11.389], [-8.319, 6.163, -11.321], [-0.008, 4.578, -9.4], [-4.16, 4.568, -9.291], [-2.097, 2.981, -9.352], [-6.225, 2.986, -9.342], [-8.312, 5.909, -7.282], [-4.156, 5.946, -7.246], [-2.067, 1.368, -7.279], [-6.247, 1.366, -7.276], [-4.154, 4.557, -5.193], [-6.231, 2.96, -5.193], [-8.308, 4.557, -5.193], [-2.077, 2.96, -5.193], [-4.154, 0.0, -3.116], [-6.231, 1.363, -3.116], [-8.308, 0.0, -3.116], [-2.077, 1.363, -3.116], [-4.154, 4.557, -1.038], [-6.231, 2.96, -1.038], [-8.308, 4.557, -1.038], [-2.077, 2.96, -1.038], [-4.154, 0.0, 1.038], [-6.231, 1.363, 1.038], [-8.308, 0.0, 1.038], [-2.077, 1.363, 1.038], [-4.154, 4.557, 3.116], [-6.231, 2.96, 3.116], [-8.308, 4.557, 3.116], [-2.077, 2.96, 3.116], [-4.154, 0.0, 5.193], [-6.231, 1.363, 5.193], [-8.308, 0.0, 5.193], [-2.077, 1.363, 5.193], [-4.182, 4.571, 7.256], [0.006, 4.568, 7.275], [-2.112, 3.013, 7.23], [-6.219, 2.954, 7.286], [-8.234, 6.08, 9.234], [-4.227, 5.868, 9.36], [-2.136, 1.366, 9.257], [-6.154, 1.49, 9.475], [-2.917, 2.701, 11.37], [-2.953, 5.5, 11.574], [-5.64, 5.558, 11.623], [-0.156, 5.424, 11.78], [-5.649, 2.599, 11.699], [0.05, 2.557, 12.176], [-1.606, 1.114, 13.565], [-1.59, 4.02, 13.598], [-4.354, 1.11, 13.602], [-4.312, 4.115, 13.597], [-7.022, 4.074, 13.686], [-7.055, 1.047, 13.672], [-0.18, 2.578, 15.529], [-0.183, 5.537, 15.495], [-5.685, 2.563, 15.552], [-5.671, 5.553, 15.552], [-2.948, 2.575, 15.527], [-2.936, 5.556, 15.502], [-4.308, 1.103, 17.435], [-4.312, 4.06, 17.394], [-1.542, 1.103, 17.414], [-1.542, 4.074, 17.398], [-7.104, 1.096, 17.423], [-7.109, 4.067, 17.396], [-0.168, 5.54, 19.321], [-0.169, 2.591, 19.274], [-5.684, 5.52, 19.298], [-5.682, 2.602, 19.276], [-2.951, 5.53, 19.319], [-2.951, 2.602, 19.287]]}}, {"contact_face": "(110)", "contact_strains_percent": [-1.2, -1.6], "area_angstrom2": 98.4, "formula": "As52Ga24In29Pd62Ta28", "electron_barrier_eV": -0.22, "hole_barrier_eV": 0.74, "interface_energy_J_per_m2": 0.77, "k_mesh": [4, 2, 1], "largest_force_eV_per_angstrom": 0.078, "relaxation_settled": true, "thickest_mixed_layer_angstrom": 2.5, "contact_atoms": 90, "contact_atoms_over_3.6_angstrom_from_the_semiconductors": 52, "structure_from_the_learned_potential": {"lattice_angstrom": [[-8.308, 0.0, 0.0], [-4.154, -11.84, 0.0], [3.953, 2.179, 41.628]], "species": ["Ta", "Ta", "Pd", "Ta", "Pd", "Ta", "Ta", "Pd", "Pd", "Pd", "Pd", "Pd", "Pd", "Pd", "Pd", "Pd", "Pd", "Pd", "Ta", "Pd", "Pd", "Pd", "Ta", "Ta", "Pd", "In", "Pd", "Pd", "Ta", "Pd", "As", "As", "As", "Pd", "In", "In", "In", "In", "As", "Ga", "As", "As", "Ga", "Ga", "As", "As", "Ga", "As", "As", "As", "As", "In", "In", "In", "In", "Ga", "Ga", "Ga", "Ga", "As", "As", "As", "As", "As", "In", "As", "In", "As", "In", "As", "In", "Ga", "As", "Ga", "As", "Ga", "As", "Ga", "As", "As", "In", "As", "In", "As", "In", "As", "In", "Ga", "As", "Ga", "As", "Ga", "As", "Ga", "As", "As", "In", "As", "In", "As", "In", "As", "In", "Ga", "As", "Ga", "As", "Ga", "As", "Ga", "As", "As", "As", "As", "As", "In", "In", "In", "In", "Ga", "Ga", "Ga", "As", "As", "Ga", "As", "As", "Pd", "As", "In", "In", "In", "As", "As", "As", "Pd", "In", "Pd", "Ta", "Pd", "Pd", "Ta", "Pd", "Ta", "Pd", "Pd", "Ta", "Pd", "Pd", "Pd", "Pd", "Pd", "Ta", "Pd", "Pd", "Ta", "Pd", "Pd", "Pd", "Pd", "Ta", "Pd", "Ta", "Pd", "Ta", "Ta", "Ta", "Ta", "Ta", "Ta", "Pd", "Pd", "Pd", "Pd", "Pd", "Pd", "Pd", "Pd", "Pd", "Pd", "Ta", "Ta", "Ta", "Ta", "Ta", "Pd", "Pd", "Pd", "Pd", "Pd", "Pd", "Pd", "Pd", "Pd", "Pd"], "cartesian_positions_angstrom": [[-8.406, -3.183, -18.457], [-4.266, -10.31, -18.494], [-9.807, -10.3, -18.576], [-8.428, -7.93, -18.312], [-7.054, -10.303, -18.611], [-4.259, -5.554, -18.027], [-4.258, -0.811, -18.14], [-5.607, -3.191, -18.493], [-2.903, -3.191, -18.499], [-7.047, -0.812, -18.064], [-1.477, -0.809, -18.072], [-9.778, -5.55, -17.9], [-2.906, -7.919, -18.264], [-5.622, -7.922, -18.29], [-7.043, -5.546, -17.912], [-7.026, -3.124, -16.182], [-1.479, -3.115, -16.197], [-11.25, -10.261, -16.119], [-8.41, -0.788, -15.804], [-7.054, -7.71, -15.971], [-5.643, -10.178, -16.234], [-9.801, -7.748, -15.911], [-4.229, -3.103, -15.95], [-8.409, -5.386, -15.675], [-5.63, -0.776, -15.703], [-8.432, -10.207, -16.124], [-2.861, -5.394, -15.46], [-5.616, -5.406, -15.487], [-4.266, -7.899, -15.888], [-2.824, -0.731, -15.66], [-4.177, -1.554, -13.678], [-8.267, -1.552, -13.294], [-8.468, -7.114, -13.63], [-4.655, -10.909, -13.784], [-2.016, -3.313, -13.607], [-6.298, -3.397, -13.619], [-10.7, -9.06, -13.692], [-6.278, -8.773, -13.651], [-4.217, -6.683, -13.678], [-4.123, -0.064, -11.544], [-10.312, -10.468, -11.493], [-6.21, -10.485, -11.562], [-8.213, -0.005, -11.345], [-8.358, -5.964, -11.362], [-6.285, -4.589, -11.325], [-2.094, -4.57, -11.341], [-4.183, -5.865, -11.298], [-4.158, -1.337, -9.4], [-8.319, -1.328, -9.288], [-8.294, -7.317, -9.322], [-4.141, -7.355, -9.356], [-10.343, -8.913, -9.36], [-2.081, -2.918, -9.314], [-6.247, -2.911, -9.314], [-6.235, -8.918, -9.398], [-4.156, 0.003, -7.268], [-8.298, -5.915, -7.253], [-8.314, 0.024, -7.228], [-4.152, -5.934, -7.27], [-2.077, -4.561, -7.28], [-6.219, -4.554, -7.277], [-10.384, -10.479, -7.273], [-6.238, -10.471, -7.29], [-8.308, -7.283, -5.193], [-10.385, -8.88, -5.193], [-4.154, -7.283, -5.193], [-6.231, -8.88, -5.193], [-4.154, -1.363, -5.193], [-6.231, -2.96, -5.193], [-8.308, -1.363, -5.193], [-2.077, -2.96, -5.193], [-8.308, -5.92, -3.116], [-10.385, -10.478, -3.116], [-4.154, -5.92, -3.116], [-6.231, -10.478, -3.116], [-4.154, 0.0, -3.116], [-6.231, -4.557, -3.116], [-8.308, 0.0, -3.116], [-2.077, -4.557, -3.116], [-8.308, -7.283, -1.038], [-10.385, -8.88, -1.038], [-4.154, -7.283, -1.038], [-6.231, -8.88, -1.038], [-4.154, -1.363, -1.038], [-6.231, -2.96, -1.038], [-8.308, -1.363, -1.038], [-2.077, -2.96, -1.038], [-8.308, -5.92, 1.038], [-10.385, -10.478, 1.038], [-4.154, -5.92, 1.038], [-6.231, -10.478, 1.038], [-4.154, 0.0, 1.038], [-6.231, -4.557, 1.038], [-8.308, 0.0, 1.038], [-2.077, -4.557, 1.038], [-8.308, -7.283, 3.116], [-10.385, -8.88, 3.116], [-4.154, -7.283, 3.116], [-6.231, -8.88, 3.116], [-4.154, -1.363, 3.116], [-6.231, -2.96, 3.116], [-8.308, -1.363, 3.116], [-2.077, -2.96, 3.116], [-8.308, -5.92, 5.193], [-10.385, -10.478, 5.193], [-4.154, -5.92, 5.193], [-6.231, -10.478, 5.193], [-4.154, 0.0, 5.193], [-6.231, -4.557, 5.193], [-8.308, 0.0, 5.193], [-2.077, -4.557, 5.193], [-4.179, -1.469, 7.174], [-4.101, -7.286, 7.257], [-8.368, -1.41, 7.274], [-8.308, -7.216, 7.335], [-6.242, -8.784, 7.207], [-10.328, -8.861, 7.248], [-6.291, -2.988, 7.293], [-2.115, -3.05, 7.325], [-4.015, -5.684, 9.088], [-4.098, -0.151, 9.196], [-8.348, 0.034, 9.253], [-6.298, -10.493, 9.185], [-10.33, -10.609, 9.219], [-8.372, -5.791, 9.384], [-6.192, -4.56, 9.401], [-1.974, -4.268, 9.675], [-3.203, -5.592, 11.446], [-3.661, -1.366, 11.327], [-5.176, -3.633, 11.658], [-6.816, -9.566, 11.528], [-10.353, -9.554, 11.546], [-8.596, -6.919, 11.723], [-4.369, -7.758, 11.682], [-8.428, -0.244, 11.759], [-1.76, -1.339, 13.317], [-8.675, -3.698, 13.907], [-7.206, -1.4, 13.534], [-4.516, -1.345, 13.661], [-7.203, -6.085, 13.688], [-10.004, -6.121, 13.742], [-4.464, -6.012, 13.8], [-7.232, -10.856, 13.946], [-8.593, -8.513, 13.704], [-3.143, -3.712, 14.05], [-10.007, -10.894, 13.949], [-4.474, -10.796, 13.906], [-5.801, -8.422, 13.72], [-3.102, -8.477, 13.76], [-5.872, -3.716, 14.202], [-3.065, -1.287, 15.845], [-3.105, -5.985, 16.104], [-8.616, -1.295, 15.969], [-5.83, -5.971, 16.116], [-5.832, -1.283, 15.98], [-8.603, -5.974, 16.117], [-9.95, -8.362, 16.013], [-5.83, -10.757, 16.337], [-7.254, -8.367, 16.006], [-11.408, -10.741, 16.335], [-8.613, -10.761, 16.256], [-1.685, -3.622, 16.5], [-4.435, -3.614, 16.415], [-7.256, -3.62, 16.56], [-4.46, -8.352, 16.117], [-4.468, -10.692, 18.65], [-4.465, -1.192, 18.437], [-8.636, -3.55, 18.804], [-4.466, -5.928, 18.564], [-8.615, -8.301, 18.419], [-7.252, -10.675, 18.736], [-7.273, -1.208, 18.343], [-3.101, -3.554, 18.889], [-7.253, -5.923, 18.533], [-3.104, -8.319, 18.365], [-9.981, -10.675, 18.737], [-1.684, -1.212, 18.303], [-5.823, -3.552, 18.906], [-9.981, -5.925, 18.515], [-5.818, -8.313, 18.363], [-0.31, -1.098, 20.84], [-4.46, -3.447, 21.18], [-8.618, -5.819, 20.959], [-4.476, -8.212, 20.778], [-8.619, -10.566, 21.037], [-3.086, -1.1, 20.735], [-7.249, -3.444, 21.311], [-3.096, -5.818, 20.937], [-7.264, -8.2, 20.706], [-11.409, -10.562, 21.148], [-5.829, -1.098, 20.738], [-1.672, -3.447, 21.307], [-5.833, -5.821, 20.953], [-9.967, -8.196, 20.703], [-5.824, -10.562, 21.157]]}, "structure_relaxed_in_r2scan": {"lattice_angstrom": [[-8.308, 0.0, 0.0], [-4.154, -11.84, 0.0], [3.942, 2.096, 41.662]], "species": ["Ta", "Ta", "Pd", "Ta", "Pd", "Ta", "Ta", "Pd", "Pd", "Pd", "Pd", "Pd", "Pd", "Pd", "Pd", "Pd", "Pd", "Pd", "Ta", "Pd", "Pd", "Pd", "Ta", "Ta", "Pd", "In", "Pd", "Pd", "Ta", "Pd", "As", "As", "As", "Pd", "In", "In", "In", "In", "As", "Ga", "As", "As", "Ga", "Ga", "As", "As", "Ga", "As", "As", "As", "As", "In", "In", "In", "In", "Ga", "Ga", "Ga", "Ga", "As", "As", "As", "As", "As", "In", "As", "In", "As", "In", "As", "In", "Ga", "As", "Ga", "As", "Ga", "As", "Ga", "As", "As", "In", "As", "In", "As", "In", "As", "In", "Ga", "As", "Ga", "As", "Ga", "As", "Ga", "As", "As", "In", "As", "In", "As", "In", "As", "In", "Ga", "As", "Ga", "As", "Ga", "As", "Ga", "As", "As", "As", "As", "As", "In", "In", "In", "In", "Ga", "Ga", "Ga", "As", "As", "Ga", "As", "As", "Pd", "As", "In", "In", "In", "As", "As", "As", "Pd", "In", "Pd", "Ta", "Pd", "Pd", "Ta", "Pd", "Ta", "Pd", "Pd", "Ta", "Pd", "Pd", "Pd", "Pd", "Pd", "Ta", "Pd", "Pd", "Ta", "Pd", "Pd", "Pd", "Pd", "Ta", "Pd", "Ta", "Pd", "Ta", "Ta", "Ta", "Ta", "Ta", "Ta", "Pd", "Pd", "Pd", "Pd", "Pd", "Pd", "Pd", "Pd", "Pd", "Pd", "Ta", "Ta", "Ta", "Ta", "Ta", "Pd", "Pd", "Pd", "Pd", "Pd", "Pd", "Pd", "Pd", "Pd", "Pd"], "cartesian_positions_angstrom": [[-8.403, -3.159, -18.455], [-4.26, -10.288, -18.446], [-9.782, -10.279, -18.547], [-8.413, -7.904, -18.352], [-7.058, -10.289, -18.564], [-4.255, -5.541, -18.059], [-4.254, -0.814, -18.187], [-5.605, -3.175, -18.501], [-2.901, -3.179, -18.514], [-7.052, -0.779, -18.135], [-1.458, -0.78, -18.142], [-9.773, -5.54, -17.957], [-2.898, -7.902, -18.342], [-5.613, -7.912, -18.372], [-7.039, -5.538, -17.96], [-7.031, -3.159, -16.192], [-1.471, -3.154, -16.201], [-11.229, -10.279, -16.114], [-8.409, -0.796, -15.812], [-7.026, -7.73, -16.033], [-5.638, -10.22, -16.172], [-9.796, -7.757, -15.995], [-4.237, -3.149, -16.048], [-8.406, -5.399, -15.688], [-5.621, -0.802, -15.772], [-8.423, -10.206, -16.1], [-2.85, -5.397, -15.456], [-5.635, -5.397, -15.462], [-4.247, -7.895, -15.945], [-2.862, -0.777, -15.756], [-4.2, -1.54, -13.665], [-8.35, -1.593, -13.294], [-8.448, -7.137, -13.587], [-4.46, -10.856, -13.755], [-2.116, -3.336, -13.614], [-6.284, -3.34, -13.617], [-10.626, -8.991, -13.706], [-6.28, -8.835, -13.691], [-4.242, -6.675, -13.721], [-4.13, -0.066, -11.564], [-10.341, -10.48, -11.515], [-6.223, -10.491, -11.558], [-8.258, -0.039, -11.354], [-8.36, -5.979, -11.37], [-6.295, -4.579, -11.327], [-2.105, -4.574, -11.325], [-4.197, -5.852, -11.307], [-4.164, -1.316, -9.388], [-8.317, -1.34, -9.273], [-8.306, -7.312, -9.301], [-4.156, -7.348, -9.35], [-10.358, -8.913, -9.387], [-2.098, -2.913, -9.322], [-6.232, -2.918, -9.324], [-6.248, -8.922, -9.412], [-4.16, 0.011, -7.273], [-8.306, -5.914, -7.257], [-8.316, 0.025, -7.233], [-4.154, -5.935, -7.278], [-2.082, -4.556, -7.273], [-6.223, -4.555, -7.272], [-10.39, -10.471, -7.276], [-6.24, -10.467, -7.286], [-8.308, -7.283, -5.193], [-10.385, -8.88, -5.193], [-4.154, -7.283, -5.193], [-6.231, -8.88, -5.193], [-4.154, -1.363, -5.193], [-6.231, -2.96, -5.193], [-8.308, -1.363, -5.193], [-2.077, -2.96, -5.193], [-8.308, -5.92, -3.116], [-10.385, -10.478, -3.116], [-4.154, -5.92, -3.116], [-6.231, -10.478, -3.116], [-4.154, 0.0, -3.116], [-6.231, -4.557, -3.116], [-8.308, 0.0, -3.116], [-2.077, -4.557, -3.116], [-8.308, -7.283, -1.038], [-10.385, -8.88, -1.038], [-4.154, -7.283, -1.038], [-6.231, -8.88, -1.038], [-4.154, -1.363, -1.038], [-6.231, -2.96, -1.038], [-8.308, -1.363, -1.038], [-2.077, -2.96, -1.038], [-8.308, -5.92, 1.038], [-10.385, -10.478, 1.038], [-4.154, -5.92, 1.038], [-6.231, -10.478, 1.038], [-4.154, 0.0, 1.038], [-6.231, -4.557, 1.038], [-8.308, 0.0, 1.038], [-2.077, -4.557, 1.038], [-8.308, -7.283, 3.116], [-10.385, -8.88, 3.116], [-4.154, -7.283, 3.116], [-6.231, -8.88, 3.116], [-4.154, -1.363, 3.116], [-6.231, -2.96, 3.116], [-8.308, -1.363, 3.116], [-2.077, -2.96, 3.116], [-8.308, -5.92, 5.193], [-10.385, -10.478, 5.193], [-4.154, -5.92, 5.193], [-6.231, -10.478, 5.193], [-4.154, 0.0, 5.193], [-6.231, -4.557, 5.193], [-8.308, 0.0, 5.193], [-2.077, -4.557, 5.193], [-4.186, -1.453, 7.174], [-4.085, -7.295, 7.246], [-8.392, -1.414, 7.26], [-8.294, -7.198, 7.329], [-6.243, -8.786, 7.219], [-10.302, -8.86, 7.258], [-6.297, -2.976, 7.297], [-2.146, -3.064, 7.34], [-3.974, -5.674, 9.073], [-4.093, -0.155, 9.233], [-8.35, 0.052, 9.242], [-6.3, -10.48, 9.195], [-10.331, -10.606, 9.218], [-8.331, -5.774, 9.414], [-6.152, -4.548, 9.39], [-1.922, -4.245, 9.689], [-3.092, -5.674, 11.397], [-3.586, -1.448, 11.281], [-5.056, -3.713, 11.65], [-6.811, -9.479, 11.533], [-10.476, -9.587, 11.577], [-8.648, -6.884, 11.745], [-4.425, -7.746, 11.746], [-8.392, -0.255, 11.734], [-1.764, -1.317, 13.286], [-8.66, -3.694, 13.887], [-7.22, -1.39, 13.553], [-4.542, -1.337, 13.602], [-7.206, -6.09, 13.667], [-10.008, -6.112, 13.778], [-4.456, -5.977, 13.811], [-7.252, -10.84, 13.918], [-8.612, -8.518, 13.757], [-3.126, -3.678, 14.038], [-10.002, -10.902, 13.951], [-4.476, -10.823, 13.895], [-5.819, -8.443, 13.791], [-3.111, -8.496, 13.824], [-5.882, -3.716, 14.165], [-3.084, -1.268, 15.846], [-3.114, -5.973, 16.134], [-8.626, -1.269, 15.999], [-5.841, -5.946, 16.123], [-5.828, -1.259, 16.008], [-8.609, -5.946, 16.145], [-9.959, -8.346, 16.088], [-5.833, -10.74, 16.291], [-7.266, -8.336, 16.088], [-11.425, -10.718, 16.311], [-8.618, -10.74, 16.234], [-1.689, -3.596, 16.466], [-4.443, -3.586, 16.365], [-7.275, -3.587, 16.513], [-4.471, -8.33, 16.157], [-4.477, -10.672, 18.629], [-4.473, -1.197, 18.435], [-8.635, -3.529, 18.756], [-4.471, -5.899, 18.558], [-8.624, -8.286, 18.482], [-7.265, -10.659, 18.682], [-7.284, -1.183, 18.384], [-3.111, -3.54, 18.847], [-7.262, -5.906, 18.526], [-3.113, -8.292, 18.442], [-9.985, -10.66, 18.692], [-1.693, -1.19, 18.331], [-5.828, -3.54, 18.858], [-9.977, -5.909, 18.514], [-5.83, -8.283, 18.444], [-0.316, -1.125, 20.853], [-4.467, -3.48, 21.167], [-8.621, -5.844, 20.953], [-4.474, -8.244, 20.844], [-8.623, -10.604, 21.02], [-3.098, -1.133, 20.768], [-7.261, -3.475, 21.267], [-3.108, -5.84, 20.915], [-7.276, -8.233, 20.807], [-11.418, -10.596, 21.104], [-5.826, -1.127, 20.77], [-1.673, -3.477, 21.268], [-5.834, -5.847, 20.929], [-9.973, -8.232, 20.799], [-5.828, -10.605, 21.105]]}}], "notes_on_the_results": {"notes": ["at electron barriers under 0.17 eV the Fermi level is inside r²SCAN's own conduction band, whose electrons may hold the barrier up", "in 2 of its 4 cells the two crystals have mixed, so the interface isn't abrupt: the barrier there is that of the mixed layer found, and not of the contact's own crystal and face, and the interface energy includes the heat of that reaction, as far as this thin cell and short search let it go", "the search could add or remove atoms at the chemical potentials given, as if from a reservoir, and the interface energy includes what that gained; had the two crystals been their only source, with pure elements left over or the alloy's proportions shifted, the same cells would give 0.97 J/m², or less if those elements reacted in turn", "the calculated gap is 0.2 to 0.4 eV narrower than the measured one"]}, "run_times": ["structure search with the learned potential PET-MAD, 8 runs (86 to 201 atoms): 381 to 1,213 s each on 16 vCPUs (AMD EPYC, Intel Xeon).", "r²SCAN relaxation in our DFT code, 2 runs (86 to 176 atoms): 209 to 319 s each on 16 vCPUs (AMD EPYC, Intel Xeon).", "r²SCAN single point in our DFT code (176 atoms): 743 s on 60 vCPUs (Intel Xeon).", "r²SCAN relaxation in our DFT code, 2 runs (195 to 201 atoms): 224 to 571 s each on 60 vCPUs (Intel Xeon).", "r²SCAN single point in our DFT code, 2 runs (195 to 201 atoms): 198 to 428 s each on 60 vCPUs (AMD EPYC, Intel Xeon).", "r²SCAN single point in our DFT code (86 atoms): 125 s on 16 vCPUs (AMD EPYC)."]}